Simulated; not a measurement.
{"formula": "Sr8BiSb5", "space_group": "I-4", "property": "plasma frequency and Fermi velocity", "method": {"name": "r²SCAN+rVV10", "program": "The DFT code and BoltzTraP2 26.3.1", "known_error": "In our tests on 28 metals, its plasma frequencies missed the measured ones by 13% in the median and were mostly too high, most of all in the magnets Fe and FeSn, at 1.7 and 2.6 times the measured."}, "notes": ["BoltzTraP2 interpolated the bands from 186 irreducible k-points. The sums over the Fermi surface are at 300 K, without spin–orbit coupling. The plasma frequency is Drude's, unscreened. All electrons are taken to have one mean free path λ, which isn't calculated. Correlations that make electrons heavier are left out."], "caution": "The crystal's structure or ground state is in some doubt; see the notes after the results.", "values": {"plasma_frequency_eV": 1.72, "rms_fermi_velocity_1e5_m_per_s": 2.14, "resistivity_times_mean_free_path_1e-16_ohm_m2": 40.6}, "structure": {"cell": {"a": 9.979, "c": 9.954}, "sites": [["Sr", "8g", 0.0734, 0.1788, 0.3049], ["Sr", "8g", 0.0739, 0.3266, 0.9483], ["Bi", "2a", 0, 0, 0], ["Sb", "2c", 0, 0.5, 0.25], ["Sb", "8g", 0.1263, 0.2503, 0.6268]], "relaxed_in": "r²SCAN+rVV10", "starting_structure": "a calculated one from the Alexandria database"}, "ground_state": {"method": "r²SCAN+rVV10", "program": "dft", "energy_above_hull_meV_per_atom": 29, "magnetic_order": "none"}, "notes_on_the_results": {"notes": ["On their own k-mesh, these sums have 0.87 states per eV and atom at the Fermi level.", "The resistivity times λ is 40.5 × 10⁻¹⁶ Ω m² in the ab plane and 40.8 along c, with a harmonic mean of 40.6.", "The remaining notes are on the crystal's structure and ground state.", "The ground state's Fermi level lies about 0.6 eV below a gap of about 1.6 eV, with 2 holes between them for every 14 atoms.", "Spin–orbit coupling takes the ground state's density of states at the Fermi level from 0.81 to 0.50 per eV per atom. So large a change may come from a sharp peak, and is then unreliable."]}, "run_times": {"this_property": ["r²SCAN+rVV10 single point with band energies, 5 runs (14 atoms, 96 k-points): from 19 s (bands at 32 k-points) to 70 s (bands at 320 k-points) on 16 vCPUs (AMD EPYC), summing to 3.9 min.", "BoltzTraP2, band interpolation and Boltzmann transport, 3 runs (14 atoms): from 3 s (6 bands, 32 irreducible k-points) to 4 s (7 bands, 186 irreducible k-points) on 4 vCPUs (AMD EPYC), summing to 11 s.", "Together these used 62 vCPU-minutes."]}}